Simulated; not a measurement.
{"formula": "Al2O3", "space_group": "Pbcn", "property": "Seebeck coefficient against doping and temperature", "of": {"carriers": "holes"}, "method": {"name": "Boltzmann equation at a constant relaxation time, on r²SCAN's bands with spin–orbit coupling", "program": "The DFT code and BoltzTraP2 26.3.1", "known_error": "In our only tests with gaps over 1 eV in r²SCAN, on three oxides and TiCoSb, whose gaps reach 2.2 eV, it fell short of all 14 measured coefficients, typically by a third."}, "notes": ["BoltzTraP2 interpolated the bands from 124 k-points that symmetry leaves distinct, and misses further points near the edges by about 3 meV.", "Each mass is that of one parabolic band with as many holes and the same conductivity or Seebeck coefficient.", "The values without an axis are for grains of all orientations side by side.", "While one sign of carrier conducts, the coefficient depends on how the relaxation time changes with energy, and not on its length. The second set of values has scattering in proportion to the density of states, which in doped crystals missed measurements by more, nearly always falling short, and sometimes had the wrong sign.", "Doping only moves the Fermi level in the static crystal's bands, which is crude at 10²¹ per cm³. Phonon drag and polarons are left out, and whether the crystal can be so doped or so heated isn't calculated.", "The remaining notes are on the crystal's structure and ground state.", "The gap in r²SCAN is typically 20 to 30% too narrow, by our tests."], "caution": "Some of these results are doubtful; see the notes after them.", "values": {"net_doping_per_cm3": [1e+18, 1e+19, 1e+20, 1e+21], "seebeck_coefficient_microvolt_per_K": {"300 K": [643, 446, 260, 133], "600 K": [812, 614, 418, 241], "900 K": [884, 686, 489, 296]}, "seebeck_coefficient_with_scattering_by_density_of_states_microvolt_per_K": {"300 K": [541, 344, 156, 18], "600 K": [683, 485, 289, 114], "900 K": [773, 575, 378, 193]}, "seebeck_coefficient_by_axis_microvolt_per_K": {"a": {"300 K": [631, 434, 248, 123], "600 K": [797, 599, 403, 227], "900 K": [867, 669, 472, 280]}, "b": {"300 K": [694, 497, 306, 152], "600 K": [832, 634, 437, 251], "900 K": [898, 699, 501, 308]}, "c": {"300 K": [648, 451, 264, 147], "600 K": [840, 642, 447, 270], "900 K": [915, 717, 520, 327]}}, "conductivity_over_relaxation_time_1e18_per_ohm_m_s": {"300 K": [0.0096, 0.095, 0.88, 6.0], "600 K": [0.0051, 0.051, 0.5, 4.4], "900 K": [0.0038, 0.038, 0.37, 3.6]}, "conductivity_over_relaxation_time_by_axis_1e18_per_ohm_m_s": {"a": {"300 K": [0.02, 0.2, 1.8, 11], "600 K": [0.0093, 0.093, 0.91, 7.9], "900 K": [0.0064, 0.064, 0.64, 6.0]}, "b": {"300 K": [0.0041, 0.041, 0.41, 3.7], "600 K": [0.0029, 0.029, 0.29, 2.7], "900 K": [0.0023, 0.023, 0.23, 2.2]}, "c": {"300 K": [0.005, 0.049, 0.46, 3.1], "600 K": [0.003, 0.03, 0.3, 2.7], "900 K": [0.0026, 0.026, 0.26, 2.5]}}, "fermi_level_below_the_valence_band_top_eV": {"300 K": [-0.13, -0.07, -0.01, 0.08], "600 K": [-0.35, -0.23, -0.11, 0.02], "900 K": [-0.6, -0.42, -0.24, -0.05]}, "conductivity_mass_in_electron_masses": {"300 K": [2.9, 3.0, 3.2, 4.7], "600 K": [5.5, 5.6, 5.6, 6.4], "900 K": [7.5, 7.5, 7.5, 7.9]}, "seebeck_mass_in_electron_masses": {"300 K": [3.2, 3.2, 3.4, 5.2], "600 K": [5.9, 5.9, 6.0, 6.8], "900 K": [6.9, 6.9, 6.9, 7.1]}, "highest_power_factor_over_relaxation_time_1e10_W_per_m_K2_s": {"300 K": 11, "600 K": 26, "900 K": 31}, "doping_at_that_power_factor_per_cm3": {"300 K": 1e+21, "600 K": 1e+21, "900 K": 1e+21}, "seebeck_coefficient_at_that_power_factor_microvolt_per_K": {"300 K": 133, "600 K": 241, "900 K": 296}, "gap_of_these_bands_eV": 6.56}, "structure": {"cell": {"a": 7.018, "b": 4.798, "c": 4.939}, "sites": [["Al", "8d", 0.1093, 0.2479, 0.031], ["O", "4c", 0, 0.9501, 0.25], ["O", "8d", 0.1541, 0.393, 0.3981]], "relaxed_in": "r²SCAN", "starting_structure": "a calculated one from the Materials Project"}, "ground_state": {"method": "r²SCAN", "program": "dft", "energy_above_hull_meV_per_atom": 101, "magnetic_order": "none"}, "notes_on_the_results": {"notes": ["The bands have a gap of 6.56 eV, against a gap of 6.57 eV without spin–orbit coupling.", "Within 0.3 eV of their top, the valence bands have maxima at Γ (one valley), at the zone-boundary point k = (0, 0, 0.5) (one valley, 0.13 eV lower), at the zone-boundary point k = (0.5, 0, 0) (one valley, 0.15 eV lower), at the zone-boundary point k = (0, 0.5, 0) (one valley, 0.16 eV lower) and further off at other points. Here k is in the reciprocal axes of the conventional cell. Valleys with a barrier of under 15 meV between them count as one.", "The highest power factor is sought among the dopings of 10¹⁷ to 10²¹ per cm³ that give the coefficient the carriers' own sign, and leave the Fermi level within 0.5 eV of the gap. At 300, 600 and 900 K it is still rising at one of those limits.", "The remaining notes are on the crystal's structure and ground state.", "The crystal lies 101 meV per atom above another structure of this formula, a measured one (COD 2300448) in space group R-3c."]}, "run_times": {"this_property": ["r²SCAN+SOC single point with band energies, 3 runs (20 atoms, 72 k-points): from 44 s (bands at 65 k-points) to 76 s (bands at 54 k-points) on 16 vCPUs (AMD EPYC), summing to 2.8 min.", "BoltzTraP2, band interpolation and Boltzmann transport (20 atoms, 12 bands, 124 irreducible k-points): 4 s on 4 vCPUs (AMD EPYC).", "BoltzTraP2, band interpolation and search for valleys (20 atoms, 12 bands, 124 irreducible k-points): 2 s on 4 vCPUs (AMD EPYC).", "Together these used 45 vCPU-minutes."]}}